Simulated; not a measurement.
{"material": "amorphous Zr₀.₈Ca₀.₂O₁.₈ on 4H-SiC", "family": "amorphous insulators on GaN and silicon carbide", "design": {"channel": "4H-SiC", "host": "Zr", "guest": "Ca", "share": 0.2, "nitrogen": 0}, "what": "one periodic stack of amorphous Zr₀.₈Ca₀.₂O₁.₈ and 4H-SiC(0001), with two interfaces", "formula": "Ca7Zr28C120H24O75Si120", "method": "Quenched from the melt with the learned potential PET-MAD, and partly relaxed in r²SCAN with the channel's inner planes held. The barriers use this stack's line-up, HSE06 edges for the channel, and dielectric-dependent PBE0 edges for the vibrating glass. The channel is two mirrored halves, whose backs are capped with hydrogen and face each other across a gap.", "check_against_measurements": {"summary": "Barriers for holes were compared with 18 photoemission values from three groups, mostly of simple oxides on GaN. A change of insulator within one group's values was 0.63 eV off, against 1.03 eV for predicting no change, but among the metal oxides alone it was hardly better than predicting no change. Barriers for electrons failed the same check (1.6 eV off, no better than no change), and oxynitrides, the interface's own dipole and the other properties are unchecked.", "properties": {"barrier for holes": {"bar": "missed, with an error in a change of 0.63 eV, where 0.5 was allowed and predicting no change gives 1.03", "least_change_taken_as_resolved": "0.65 eV"}}, "failed": {"barrier for electrons": "an error in a change of 1.63 eV, against a bar of 0.50 and 1.60 for predicting no change"}}, "known_limit": "Against 12 measured cases on GaN and SiC, ten of this method's conduction edges were within about 0.8 eV, as often high as low. MgO's was about 3 eV too low, and that of an oxide of Al and Ti 1.5 eV too high. So a change in the barrier for electrons between insulators was no better than predicting none.", "caveats": ["By our own rule, a cell is partly crystallised if its cations' strongest Bragg peak is over half a perfect crystal's. Glassy ones have 0.15 to 0.4 of it, and some lie between.", "The hybrid's gaps of these glasses can miss those of real films by about 2 eV either way. Silica's is 9.9 eV against a measured 8.9 (Afanas'ev and Stesmans, 2000), and MgO's barriers on GaN are 2.3 eV for holes and 0.1 for electrons, against a measured 1.2 and 2.8 (Supardan and colleagues, 2019)."], "quench_ps": 13.8, "partly_crystallised": false, "strongest_bragg_peak_of_the_cations": 0.365, "barriers_ev": {"electrons": 0.681, "holes": 1.999}, "r2scan_gap_at_one_k_point_ev": 1.694, "largest_force_left_ev_angstrom": 0.209, "structure_from_learned_potential": {"lattice_angstrom": [[9.228, 5.328, 0.0], [-9.228, 5.328, 0.0], [0.0, 0.0, 44.244]], "sites_fractional": [["Si", 0.0026, 0.5029, 0.618], ["Si", 0.1685, 0.8344, 0.6186], ["Si", 0.0038, 0.0019, 0.6174], ["Si", 0.1689, 0.3346, 0.6195], ["Si", 0.3335, 0.6664, 0.6209], ["Si", 0.3369, 0.1671, 0.6198], ["Si", 0.4987, 0.4997, 0.6204], ["Si", 0.6699, 0.8371, 0.6205], ["Si", 0.5025, 0.0, 0.6211], ["Si", 0.6699, 0.3351, 0.6197], ["Si", 0.8367, 0.6703, 0.6213], ["Si", 0.8365, 0.1697, 0.6188], ["C", 0.1699, 0.6688, 0.6052], ["C", 0.3368, 0.0007, 0.6056], ["C", 0.1712, 0.1691, 0.6051], ["C", 0.3341, 0.5019, 0.6054], ["C", 0.5009, 0.8334, 0.6066], ["C", 0.502, 0.3343, 0.6058], ["C", 0.6675, 0.6683, 0.6066], ["C", 0.8356, 0.002, 0.6051], ["C", 0.6677, 0.1663, 0.6057], ["C", 0.835, 0.5022, 0.6055], ["C", 0.0026, 0.8344, 0.6047], ["C", 0.0022, 0.3351, 0.6049], ["Si", 0.1675, 0.6671, 0.5624], ["Si", 0.3342, 0.0002, 0.5627], ["Si", 0.1679, 0.1674, 0.5624], ["Si", 0.3336, 0.5007, 0.5628], ["Si", 0.4999, 0.8331, 0.5632], ["Si", 0.5002, 0.3336, 0.5629], ["Si", 0.6666, 0.6669, 0.5633], ["Si", 0.8332, 0.0001, 0.5624], ["Si", 0.6664, 0.1663, 0.5628], ["Si", 0.8332, 0.5004, 0.5628], ["Si", 0.0001, 0.833, 0.5623], ["Si", 0.0003, 0.3335, 0.5623], ["C", 0.1667, 0.5, 0.5484], ["C", 0.3333, 0.8333, 0.5484], ["C", 0.1667, 1.0, 0.5484], ["C", 0.3333, 0.3333, 0.5484], ["C", 0.5, 0.6667, 0.5484], ["C", 0.5, 0.1667, 0.5484], ["C", 0.6667, 0.5, 0.5484], ["C", 0.8333, 0.8333, 0.5484], ["C", 0.6667, 1.0, 0.5484], ["C", 0.8333, 0.3333, 0.5484], ["C", 0.0, 0.6667, 0.5484], ["C", 0.0, 0.1667, 0.5484], ["Si", 0.1667, 0.5, 0.5056], ["Si", 0.3333, 0.8333, 0.5056], ["Si", 0.1667, 1.0, 0.5056], ["Si", 0.3333, 0.3333, 0.5056], ["Si", 0.5, 0.6667, 0.5056], ["Si", 0.5, 0.1667, 0.5056], ["Si", 0.6667, 0.5, 0.5056], ["Si", 0.8333, 0.8333, 0.5056], ["Si", 0.6667, 1.0, 0.5056], ["Si", 0.8333, 0.3333, 0.5056], ["Si", 0.0, 0.6667, 0.5056], ["Si", 0.0, 0.1667, 0.5056], ["C", 0.1667, 0.6667, 0.4913], ["C", 0.3333, 0.0, 0.4913], ["C", 0.1667, 0.1667, 0.4913], ["C", 0.3333, 0.5, 0.4913], ["C", 0.5, 0.8333, 0.4913], ["C", 0.5, 0.3333, 0.4913], ["C", 0.6667, 0.6667, 0.4913], ["C", 0.8333, 0.0, 0.4913], ["C", 0.6667, 0.1667, 0.4913], ["C", 0.8333, 0.5, 0.4913], ["C", 0.0, 0.8333, 0.4913], ["C", 0.0, 0.3333, 0.4913], ["Si", 0.1667, 0.6667, 0.4486], ["Si", 0.3333, 0.0, 0.4486], ["Si", 0.1667, 0.1667, 0.4486], ["Si", 0.3333, 0.5, 0.4486], ["Si", 0.5, 0.8333, 0.4486], ["Si", 0.5, 0.3333, 0.4486], ["Si", 0.6667, 0.6667, 0.4486], ["Si", 0.8333, 0.0, 0.4486], ["Si", 0.6667, 0.1667, 0.4486], ["Si", 0.8333, 0.5, 0.4486], ["Si", 0.0, 0.8333, 0.4486], ["Si", 0.0, 0.3333, 0.4486], ["C", 1.0, 0.5, 0.4346], ["C", 0.1667, 0.8333, 0.4346], ["C", 0.0, 0.0, 0.4346], ["C", 0.1667, 0.3333, 0.4346], ["C", 0.3333, 0.6667, 0.4346], ["C", 0.3333, 0.1667, 0.4346], ["C", 0.5, 0.5, 0.4346], ["C", 0.6667, 0.8333, 0.4346], ["C", 0.5, 1.0, 0.4346], ["C", 0.6667, 0.3333, 0.4346], ["C", 0.8333, 0.6667, 0.4346], ["C", 0.8333, 0.1667, 0.4346], ["Si", 1.0, 0.5, 0.3918], ["Si", 0.1667, 0.8333, 0.3918], ["Si", 0.0, 0.0, 0.3918], ["Si", 0.1667, 0.3333, 0.3918], ["Si", 0.3333, 0.6667, 0.3918], ["Si", 0.3333, 0.1667, 0.3918], ["Si", 0.5, 0.5, 0.3918], ["Si", 0.6667, 0.8333, 0.3918], ["Si", 0.5, 1.0, 0.3918], ["Si", 0.6667, 0.3333, 0.3918], ["Si", 0.8333, 0.6667, 0.3918], ["Si", 0.8333, 0.1667, 0.3918], ["C", 0.1667, 0.6667, 0.3775], ["C", 0.3333, 0.0, 0.3775], ["C", 0.1667, 0.1667, 0.3775], ["C", 0.3333, 0.5, 0.3775], ["C", 0.5, 0.8333, 0.3775], ["C", 0.5, 0.3333, 0.3775], ["C", 0.6667, 0.6667, 0.3775], ["C", 0.8333, 0.0, 0.3775], ["C", 0.6667, 0.1667, 0.3775], ["C", 0.8333, 0.5, 0.3775], ["C", 0.0, 0.8333, 0.3775], ["C", 0.0, 0.3333, 0.3775], ["H", 0.1667, 0.6667, 0.3533], ["H", 0.3333, 0.0, 0.3533], ["H", 0.1667, 0.1667, 0.3533], ["H", 0.3333, 0.5, 0.3533], ["H", 0.5, 0.8333, 0.3533], ["H", 0.5, 0.3333, 0.3533], ["H", 0.6667, 0.6667, 0.3533], ["H", 0.8333, 0.0, 0.3533], ["H", 0.6667, 0.1667, 0.3533], ["H", 0.8333, 0.5, 0.3533], ["H", 0.0, 0.8333, 0.3533], ["H", 0.0, 0.3333, 0.3533], ["Si", 0.009, 0.5113, 0.998], ["Si", 0.1651, 0.8406, 0.0014], ["Si", 0.9991, 0.0027, 0.9988], ["Si", 0.1629, 0.3336, 0.9998], ["Si", 0.3351, 0.6672, 0.0001], ["Si", 0.3331, 0.1771, 0.9992], ["Si", 0.5025, 0.5036, 0.001], ["Si", 0.6674, 0.8377, 0.0048], ["Si", 0.4933, 0.9966, 0.9979], ["Si", 0.6669, 0.3352, 0.9977], ["Si", 0.8373, 0.6725, 0.9977], ["Si", 0.8331, 0.1709, 0.9994], ["C", 0.1715, 0.6744, 0.0144], ["C", 0.3331, 0.0073, 0.0137], ["C", 0.1635, 0.1681, 0.0142], ["C", 0.3324, 0.4998, 0.0142], ["C", 0.4987, 0.8347, 0.0147], ["C", 0.5027, 0.3376, 0.0144], ["C", 0.67, 0.6701, 0.0143], ["C", 0.8353, 0.0048, 0.0144], ["C", 0.6634, 0.1658, 0.0127], ["C", 0.8362, 0.5041, 0.0122], ["C", 0.9978, 0.8373, 0.0144], ["C", 0.9999, 0.3393, 0.0136], ["Si", 0.1672, 0.6677, 0.0568], ["Si", 0.3337, 0.0019, 0.0564], ["Si", 0.1661, 0.1665, 0.0567], ["Si", 0.3326, 0.4994, 0.0568], ["Si", 0.4996, 0.8338, 0.0574], ["Si", 0.5006, 0.3336, 0.0567], ["Si", 0.6676, 0.6669, 0.0572], ["Si", 0.834, 0.001, 0.0573], ["Si", 0.6657, 0.1667, 0.0559], ["Si", 0.834, 0.5007, 0.0557], ["Si", 0.9995, 0.8339, 0.0568], ["Si", 0.9998, 0.3349, 0.0564], ["C", 0.1667, 0.5, 0.071], ["C", 0.3333, 0.8333, 0.071], ["C", 0.1667, 1.0, 0.071], ["C", 0.3333, 0.3333, 0.071], ["C", 0.5, 0.6667, 0.071], ["C", 0.5, 0.1667, 0.071], ["C", 0.6667, 0.5, 0.071], ["C", 0.8333, 0.8333, 0.071], ["C", 0.6667, 1.0, 0.071], ["C", 0.8333, 0.3333, 0.071], ["C", 0.0, 0.6667, 0.071], ["C", 0.0, 0.1667, 0.071], ["Si", 0.1667, 0.5, 0.1138], ["Si", 0.3333, 0.8333, 0.1138], ["Si", 0.1667, 1.0, 0.1138], ["Si", 0.3333, 0.3333, 0.1138], ["Si", 0.5, 0.6667, 0.1138], ["Si", 0.5, 0.1667, 0.1138], ["Si", 0.6667, 0.5, 0.1138], ["Si", 0.8333, 0.8333, 0.1138], ["Si", 0.6667, 1.0, 0.1138], ["Si", 0.8333, 0.3333, 0.1138], ["Si", 0.0, 0.6667, 0.1138], ["Si", 0.0, 0.1667, 0.1138], ["C", 0.1667, 0.6667, 0.1281], ["C", 0.3333, 0.0, 0.1281], ["C", 0.1667, 0.1667, 0.1281], ["C", 0.3333, 0.5, 0.1281], ["C", 0.5, 0.8333, 0.1281], ["C", 0.5, 0.3333, 0.1281], ["C", 0.6667, 0.6667, 0.1281], ["C", 0.8333, 0.0, 0.1281], ["C", 0.6667, 0.1667, 0.1281], ["C", 0.8333, 0.5, 0.1281], ["C", 0.0, 0.8333, 0.1281], ["C", 0.0, 0.3333, 0.1281], ["Si", 0.1667, 0.6667, 0.1707], ["Si", 0.3333, 0.0, 0.1707], ["Si", 0.1667, 0.1667, 0.1707], ["Si", 0.3333, 0.5, 0.1707], ["Si", 0.5, 0.8333, 0.1707], ["Si", 0.5, 0.3333, 0.1707], ["Si", 0.6667, 0.6667, 0.1707], ["Si", 0.8333, 0.0, 0.1707], ["Si", 0.6667, 0.1667, 0.1707], ["Si", 0.8333, 0.5, 0.1707], ["Si", 0.0, 0.8333, 0.1707], ["Si", 0.0, 0.3333, 0.1707], ["C", 1.0, 0.5, 0.1848], ["C", 0.1667, 0.8333, 0.1848], ["C", 0.0, 0.0, 0.1848], ["C", 0.1667, 0.3333, 0.1848], ["C", 0.3333, 0.6667, 0.1848], ["C", 0.3333, 0.1667, 0.1848], ["C", 0.5, 0.5, 0.1848], ["C", 0.6667, 0.8333, 0.1848], ["C", 0.5, 1.0, 0.1848], ["C", 0.6667, 0.3333, 0.1848], ["C", 0.8333, 0.6667, 0.1848], ["C", 0.8333, 0.1667, 0.1848], ["Si", 1.0, 0.5, 0.2276], ["Si", 0.1667, 0.8333, 0.2276], ["Si", 0.0, 0.0, 0.2276], ["Si", 0.1667, 0.3333, 0.2276], ["Si", 0.3333, 0.6667, 0.2276], ["Si", 0.3333, 0.1667, 0.2276], ["Si", 0.5, 0.5, 0.2276], ["Si", 0.6667, 0.8333, 0.2276], ["Si", 0.5, 1.0, 0.2276], ["Si", 0.6667, 0.3333, 0.2276], ["Si", 0.8333, 0.6667, 0.2276], ["Si", 0.8333, 0.1667, 0.2276], ["C", 0.1667, 0.6667, 0.2419], ["C", 0.3333, 0.0, 0.2419], ["C", 0.1667, 0.1667, 0.2419], ["C", 0.3333, 0.5, 0.2419], ["C", 0.5, 0.8333, 0.2419], ["C", 0.5, 0.3333, 0.2419], ["C", 0.6667, 0.6667, 0.2419], ["C", 0.8333, 0.0, 0.2419], ["C", 0.6667, 0.1667, 0.2419], ["C", 0.8333, 0.5, 0.2419], ["C", 0.0, 0.8333, 0.2419], ["C", 0.0, 0.3333, 0.2419], ["H", 0.1667, 0.6667, 0.2661], ["H", 0.3333, 0.0, 0.2661], ["H", 0.1667, 0.1667, 0.2661], ["H", 0.3333, 0.5, 0.2661], ["H", 0.5, 0.8333, 0.2661], ["H", 0.5, 0.3333, 0.2661], ["H", 0.6667, 0.6667, 0.2661], ["H", 0.8333, 0.0, 0.2661], ["H", 0.6667, 0.1667, 0.2661], ["H", 0.8333, 0.5, 0.2661], ["H", 0.0, 0.8333, 0.2661], ["H", 0.0, 0.3333, 0.2661], ["O", 0.6629, 0.3303, 0.9612], ["O", 0.3252, 0.7399, 0.8994], ["O", 0.226, 0.846, 0.8328], ["Ca", 0.679, 0.5873, 0.6921], ["Zr", 0.1568, 0.9911, 0.6855], ["Zr", 0.3192, 0.4682, 0.6885], ["O", 0.9204, 0.5749, 0.8124], ["O", 0.7425, 0.0124, 0.8453], ["Zr", 0.3619, 0.955, 0.8724], ["Ca", 0.5937, 0.5011, 0.8755], ["Zr", 0.1372, 0.6724, 0.6898], ["O", 0.5455, 0.3595, 0.7103], ["O", 0.3392, 0.6663, 0.9632], ["O", 0.8044, 0.0314, 0.9014], ["O", 0.9286, 0.5411, 0.711], ["O", 0.0092, 0.9977, 0.7113], ["O", 0.2554, 0.9381, 0.9122], ["O", 0.012, 0.5092, 0.6552], ["O", 0.4622, 0.1265, 0.766], ["Zr", 0.6774, 0.1806, 0.7528], ["Zr", 0.9885, 0.6157, 0.86], ["O", 0.8285, 0.8925, 0.8066], ["O", 0.6712, 0.3268, 0.6566], ["Ca", 0.9699, 0.9384, 0.7595], ["Ca", 0.6418, 0.7327, 0.9382], ["Zr", 0.9129, 0.3512, 0.689], ["O", 0.5046, 0.0002, 0.6589], ["O", 0.058, 0.0406, 0.9016], ["O", 0.3046, 0.1034, 0.853], ["O", 0.8458, 0.1656, 0.9633], ["O", 0.3878, 0.8643, 0.7845], ["O", 0.8273, 0.781, 0.9075], ["Zr", 0.8384, 0.901, 0.8694], ["Zr", 0.9762, 0.1791, 0.9288], ["Zr", 0.344, 0.3853, 0.9343], ["O", 0.1727, 0.3369, 0.6562], ["O", 0.1211, 0.826, 0.7143], ["O", 0.7171, 0.0703, 0.7854], ["Zr", 0.5208, 0.8394, 0.6931], ["Ca", 0.4721, 0.1465, 0.9339], ["O", 0.1498, 0.8426, 0.9644], ["O", 0.8417, 0.6879, 0.9609], ["O", 0.3349, 0.2057, 0.963], ["O", 0.1683, 0.834, 0.6564], ["O", 0.6897, 0.3693, 0.7677], ["Zr", 0.5224, 0.1798, 0.6879], ["O", 0.1817, 0.9552, 0.7737], ["O", 0.0345, 0.6801, 0.9072], ["O", 0.1641, 0.5851, 0.8484], ["Zr", 0.9111, 0.5451, 0.7576], ["O", 0.0387, 0.5404, 0.9616], ["O", 0.6171, 0.5165, 0.8231], ["O", 0.5215, 0.0856, 0.8254], ["O", 0.9176, 0.7636, 0.8511], ["Zr", 0.4047, 0.4702, 0.8051], ["O", 0.9142, 0.3474, 0.7593], ["Zr", 0.5612, 0.9175, 0.8153], ["O", 0.1381, 0.482, 0.7064], ["O", 0.7927, 0.452, 0.8723], ["O", 0.2171, 0.4697, 0.7864], ["O", 0.9928, 0.0017, 0.9613], ["Zr", 0.4002, 0.6479, 0.869], ["O", 0.4943, 0.6443, 0.7043], ["O", 0.7227, 0.2523, 0.7092], ["Zr", 0.2238, 0.6674, 0.8049], ["O", 0.6796, 0.8608, 0.6577], ["O", 0.3374, 0.1517, 0.6572], ["O", 0.5613, 0.1188, 0.8886], ["Zr", 0.0235, 0.8686, 0.928], ["Zr", 0.3247, 0.0517, 0.8074], ["O", 0.4031, 0.2907, 0.9029], ["O", 0.7102, 0.9262, 0.7151], ["O", 0.2737, 0.3368, 0.7266], ["O", 0.5197, 0.0176, 0.721], ["Zr", 0.9082, 0.1364, 0.8132], ["O", 0.1258, 0.6631, 0.7652], ["O", 0.9025, 0.3035, 0.9082], ["O", 0.8464, 0.692, 0.7654], ["O", 0.4573, 0.5713, 0.9078], ["O", 0.3267, 0.093, 0.7146], ["O", 0.3444, 0.2566, 0.7967], ["O", 0.6302, 0.7311, 0.8637], ["O", 0.0295, 0.1664, 0.775], ["Zr", 0.218, 0.217, 0.8717], ["O", 0.4831, 0.49, 0.6571], ["O", 0.1575, 0.3247, 0.9628], ["O", 0.5087, 0.5172, 0.9643], ["O", 0.5057, 0.5022, 0.766], ["Ca", 0.8505, 0.4713, 0.9301], ["O", 0.0101, 0.0069, 0.6545], ["Zr", 0.101, 0.3422, 0.7497], ["Zr", 0.4394, 0.3084, 0.7495], ["Zr", 0.8031, 0.6921, 0.8104], ["O", 0.0283, 0.1158, 0.8465], ["O", 0.956, 0.2132, 0.7117], ["Zr", 0.2274, 0.7352, 0.9369], ["O", 0.3467, 0.4277, 0.8521], ["O", 0.8473, 0.1778, 0.6564], ["O", 0.8682, 0.2796, 0.8356], ["O", 0.3274, 0.6652, 0.6589], ["O", 0.1676, 0.3201, 0.9056], ["O", 0.8442, 0.6795, 0.6573], ["O", 0.4289, 0.6792, 0.8168], ["Ca", 0.7035, 0.3456, 0.8202], ["Zr", 0.7648, 0.1791, 0.8764], ["O", 0.3221, 0.7661, 0.7138], ["Zr", 0.3079, 0.9136, 0.7436], ["Zr", 0.8702, 0.029, 0.6868], ["O", 0.4642, 0.9668, 0.9622], ["O", 0.4728, 0.86, 0.8567]]}, "structure_after_r2scan": {"lattice_angstrom": [[9.228, 5.328, 0.0], [-9.228, 5.328, 0.0], [0.0, 0.0, 44.244]], "sites_fractional": [["Si", 0.9986, 0.4978, 0.618], ["Si", 0.1655, 0.8299, 0.6182], ["Si", 0.0015, 0.999, 0.6169], ["Si", 0.1667, 0.3313, 0.6192], ["Si", 0.3307, 0.6625, 0.6207], ["Si", 0.3331, 0.1626, 0.6195], ["Si", 0.4957, 0.4953, 0.6202], ["Si", 0.6664, 0.8326, 0.62], ["Si", 0.4995, 0.9963, 0.6205], ["Si", 0.6665, 0.3313, 0.6196], ["Si", 0.834, 0.6671, 0.6211], ["Si", 0.8337, 0.1658, 0.6184], ["C", 0.1665, 0.6644, 0.6052], ["C", 0.3338, 0.9969, 0.6054], ["C", 0.1688, 0.1662, 0.6048], ["C", 0.3321, 0.4989, 0.6053], ["C", 0.4982, 0.83, 0.6064], ["C", 0.4992, 0.3306, 0.6058], ["C", 0.6648, 0.6646, 0.6065], ["C", 0.8329, 0.9984, 0.605], ["C", 0.6655, 0.1635, 0.6056], ["C", 0.8322, 0.4989, 0.6055], ["C", 0.0002, 0.8315, 0.6046], ["C", 0.9999, 0.3316, 0.6048], ["Si", 0.1669, 0.6663, 0.5624], ["Si", 0.3337, 0.9996, 0.5626], ["Si", 0.1677, 0.167, 0.5623], ["Si", 0.3333, 0.5002, 0.5628], ["Si", 0.4993, 0.8324, 0.5631], ["Si", 0.4997, 0.3329, 0.5629], ["Si", 0.6661, 0.6662, 0.5633], ["Si", 0.8328, 0.9995, 0.5623], ["Si", 0.6661, 0.1659, 0.5627], ["Si", 0.8327, 0.4998, 0.5628], ["Si", 0.9998, 0.8325, 0.5623], ["Si", 1.0, 0.333, 0.5623], ["C", 0.1667, 0.5, 0.5484], ["C", 0.3333, 0.8333, 0.5484], ["C", 0.1667, 1.0, 0.5484], ["C", 0.3333, 0.3333, 0.5484], ["C", 0.5, 0.6667, 0.5484], ["C", 0.5, 0.1667, 0.5484], ["C", 0.6667, 0.5, 0.5484], ["C", 0.8333, 0.8333, 0.5484], ["C", 0.6667, 1.0, 0.5484], ["C", 0.8333, 0.3333, 0.5484], ["C", 0.0, 0.6667, 0.5484], ["C", 0.0, 0.1667, 0.5484], ["Si", 0.1667, 0.5, 0.5056], ["Si", 0.3333, 0.8333, 0.5056], ["Si", 0.1667, 1.0, 0.5056], ["Si", 0.3333, 0.3333, 0.5056], ["Si", 0.5, 0.6667, 0.5056], ["Si", 0.5, 0.1667, 0.5056], ["Si", 0.6667, 0.5, 0.5056], ["Si", 0.8333, 0.8333, 0.5056], ["Si", 0.6667, 1.0, 0.5056], ["Si", 0.8333, 0.3333, 0.5056], ["Si", 0.0, 0.6667, 0.5056], ["Si", 0.0, 0.1667, 0.5056], ["C", 0.1667, 0.6667, 0.4913], ["C", 0.3333, 0.0, 0.4913], ["C", 0.1667, 0.1667, 0.4913], ["C", 0.3333, 0.5, 0.4913], ["C", 0.5, 0.8333, 0.4913], ["C", 0.5, 0.3333, 0.4913], ["C", 0.6667, 0.6667, 0.4913], ["C", 0.8333, 0.0, 0.4913], ["C", 0.6667, 0.1667, 0.4913], ["C", 0.8333, 0.5, 0.4913], ["C", 0.0, 0.8333, 0.4913], ["C", 0.0, 0.3333, 0.4913], ["Si", 0.1667, 0.6667, 0.4486], ["Si", 0.3333, 0.0, 0.4486], ["Si", 0.1667, 0.1667, 0.4486], ["Si", 0.3333, 0.5, 0.4486], ["Si", 0.5, 0.8333, 0.4486], ["Si", 0.5, 0.3333, 0.4486], ["Si", 0.6667, 0.6667, 0.4486], ["Si", 0.8333, 0.0, 0.4486], ["Si", 0.6667, 0.1667, 0.4486], ["Si", 0.8333, 0.5, 0.4486], ["Si", 0.0, 0.8333, 0.4486], ["Si", 0.0, 0.3333, 0.4486], ["C", 1.0, 0.5, 0.4346], ["C", 0.1667, 0.8333, 0.4346], ["C", 0.0, 0.0, 0.4346], ["C", 0.1667, 0.3333, 0.4346], ["C", 0.3333, 0.6667, 0.4346], ["C", 0.3333, 0.1667, 0.4346], ["C", 0.5, 0.5, 0.4346], ["C", 0.6667, 0.8333, 0.4346], ["C", 0.5, 1.0, 0.4346], ["C", 0.6667, 0.3333, 0.4346], ["C", 0.8333, 0.6667, 0.4346], ["C", 0.8333, 0.1667, 0.4346], ["Si", 1.0, 0.5, 0.3918], ["Si", 0.1667, 0.8333, 0.3918], ["Si", 0.0, 0.0, 0.3918], ["Si", 0.1667, 0.3333, 0.3918], ["Si", 0.3333, 0.6667, 0.3918], ["Si", 0.3333, 0.1667, 0.3918], ["Si", 0.5, 0.5, 0.3918], ["Si", 0.6667, 0.8333, 0.3918], ["Si", 0.5, 1.0, 0.3918], ["Si", 0.6667, 0.3333, 0.3918], ["Si", 0.8333, 0.6667, 0.3918], ["Si", 0.8333, 0.1667, 0.3918], ["C", 0.1667, 0.6667, 0.3775], ["C", 0.3333, 0.0, 0.3775], ["C", 0.1667, 0.1667, 0.3775], ["C", 0.3333, 0.5, 0.3775], ["C", 0.5, 0.8333, 0.3775], ["C", 0.5, 0.3333, 0.3775], ["C", 0.6667, 0.6667, 0.3775], ["C", 0.8333, 0.0, 0.3775], ["C", 0.6667, 0.1667, 0.3775], ["C", 0.8333, 0.5, 0.3775], ["C", 0.0, 0.8333, 0.3775], ["C", 0.0, 0.3333, 0.3775], ["H", 0.1667, 0.6667, 0.3533], ["H", 0.3333, 0.0, 0.3533], ["H", 0.1667, 0.1667, 0.3533], ["H", 0.3333, 0.5, 0.3533], ["H", 0.5, 0.8333, 0.3533], ["H", 0.5, 0.3333, 0.3533], ["H", 0.6667, 0.6667, 0.3533], ["H", 0.8333, 0.0, 0.3533], ["H", 0.6667, 0.1667, 0.3533], ["H", 0.8333, 0.5, 0.3533], ["H", 0.0, 0.8333, 0.3533], ["H", 0.0, 0.3333, 0.3533], ["Si", 0.0072, 0.5077, 0.9984], ["Si", 0.1654, 0.8383, 0.9997], ["Si", 0.9984, 0.9996, 0.9991], ["Si", 0.1636, 0.3313, 0.9994], ["Si", 0.3324, 0.6672, 0.0005], ["Si", 0.3339, 0.1718, 0.9996], ["Si", 0.496, 0.4996, 0.9992], ["Si", 0.6673, 0.8357, 0.0089], ["Si", 0.5025, 0.999, 0.9993], ["Si", 0.666, 0.3337, 0.9981], ["Si", 0.8367, 0.6671, 0.9986], ["Si", 0.8326, 0.1712, 0.0003], ["C", 0.1692, 0.6726, 0.0143], ["C", 0.3349, 0.0033, 0.0131], ["C", 0.1641, 0.1654, 0.0139], ["C", 0.3306, 0.4993, 0.0139], ["C", 0.4993, 0.8322, 0.0155], ["C", 0.5015, 0.337, 0.0139], ["C", 0.6672, 0.6666, 0.013], ["C", 0.8346, 0.0033, 0.0145], ["C", 0.6661, 0.1679, 0.0141], ["C", 0.8351, 0.5008, 0.0128], ["C", 0.9982, 0.8349, 0.0141], ["C", 0.001, 0.3373, 0.0136], ["Si", 0.1666, 0.6673, 0.0567], ["Si", 0.3337, 0.0011, 0.0562], ["Si", 0.1663, 0.166, 0.0565], ["Si", 0.3319, 0.4988, 0.0566], ["Si", 0.4992, 0.8331, 0.0581], ["Si", 0.5, 0.3336, 0.0564], ["Si", 0.6667, 0.6656, 0.0574], ["Si", 0.8343, 0.0012, 0.0578], ["Si", 0.6664, 0.1676, 0.0565], ["Si", 0.8342, 0.4999, 0.0559], ["Si", 0.0002, 0.8336, 0.0566], ["Si", 0.0002, 0.3349, 0.0563], ["C", 0.1667, 0.5, 0.071], ["C", 0.3333, 0.8333, 0.071], ["C", 0.1667, 1.0, 0.071], ["C", 0.3333, 0.3333, 0.071], ["C", 0.5, 0.6667, 0.071], ["C", 0.5, 0.1667, 0.071], ["C", 0.6667, 0.5, 0.071], ["C", 0.8333, 0.8333, 0.071], ["C", 0.6667, 1.0, 0.071], ["C", 0.8333, 0.3333, 0.071], ["C", 0.0, 0.6667, 0.071], ["C", 0.0, 0.1667, 0.071], ["Si", 0.1667, 0.5, 0.1138], ["Si", 0.3333, 0.8333, 0.1138], ["Si", 0.1667, 1.0, 0.1138], ["Si", 0.3333, 0.3333, 0.1138], ["Si", 0.5, 0.6667, 0.1138], ["Si", 0.5, 0.1667, 0.1138], ["Si", 0.6667, 0.5, 0.1138], ["Si", 0.8333, 0.8333, 0.1138], ["Si", 0.6667, 1.0, 0.1138], ["Si", 0.8333, 0.3333, 0.1138], ["Si", 0.0, 0.6667, 0.1138], ["Si", 0.0, 0.1667, 0.1138], ["C", 0.1667, 0.6667, 0.1281], ["C", 0.3333, 0.0, 0.1281], ["C", 0.1667, 0.1667, 0.1281], ["C", 0.3333, 0.5, 0.1281], ["C", 0.5, 0.8333, 0.1281], ["C", 0.5, 0.3333, 0.1281], ["C", 0.6667, 0.6667, 0.1281], ["C", 0.8333, 0.0, 0.1281], ["C", 0.6667, 0.1667, 0.1281], ["C", 0.8333, 0.5, 0.1281], ["C", 0.0, 0.8333, 0.1281], ["C", 0.0, 0.3333, 0.1281], ["Si", 0.1667, 0.6667, 0.1707], ["Si", 0.3333, 0.0, 0.1707], ["Si", 0.1667, 0.1667, 0.1707], ["Si", 0.3333, 0.5, 0.1707], ["Si", 0.5, 0.8333, 0.1707], ["Si", 0.5, 0.3333, 0.1707], ["Si", 0.6667, 0.6667, 0.1707], ["Si", 0.8333, 0.0, 0.1707], ["Si", 0.6667, 0.1667, 0.1707], ["Si", 0.8333, 0.5, 0.1707], ["Si", 0.0, 0.8333, 0.1707], ["Si", 0.0, 0.3333, 0.1707], ["C", 1.0, 0.5, 0.1848], ["C", 0.1667, 0.8333, 0.1848], ["C", 0.0, 0.0, 0.1848], ["C", 0.1667, 0.3333, 0.1848], ["C", 0.3333, 0.6667, 0.1848], ["C", 0.3333, 0.1667, 0.1848], ["C", 0.5, 0.5, 0.1848], ["C", 0.6667, 0.8333, 0.1848], ["C", 0.5, 1.0, 0.1848], ["C", 0.6667, 0.3333, 0.1848], ["C", 0.8333, 0.6667, 0.1848], ["C", 0.8333, 0.1667, 0.1848], ["Si", 1.0, 0.5, 0.2276], ["Si", 0.1667, 0.8333, 0.2276], ["Si", 0.0, 0.0, 0.2276], ["Si", 0.1667, 0.3333, 0.2276], ["Si", 0.3333, 0.6667, 0.2276], ["Si", 0.3333, 0.1667, 0.2276], ["Si", 0.5, 0.5, 0.2276], ["Si", 0.6667, 0.8333, 0.2276], ["Si", 0.5, 1.0, 0.2276], ["Si", 0.6667, 0.3333, 0.2276], ["Si", 0.8333, 0.6667, 0.2276], ["Si", 0.8333, 0.1667, 0.2276], ["C", 0.1667, 0.6667, 0.2419], ["C", 0.3333, 0.0, 0.2419], ["C", 0.1667, 0.1667, 0.2419], ["C", 0.3333, 0.5, 0.2419], ["C", 0.5, 0.8333, 0.2419], ["C", 0.5, 0.3333, 0.2419], ["C", 0.6667, 0.6667, 0.2419], ["C", 0.8333, 0.0, 0.2419], ["C", 0.6667, 0.1667, 0.2419], ["C", 0.8333, 0.5, 0.2419], ["C", 0.0, 0.8333, 0.2419], ["C", 0.0, 0.3333, 0.2419], ["H", 0.1667, 0.6667, 0.2661], ["H", 0.3333, 0.0, 0.2661], ["H", 0.1667, 0.1667, 0.2661], ["H", 0.3333, 0.5, 0.2661], ["H", 0.5, 0.8333, 0.2661], ["H", 0.5, 0.3333, 0.2661], ["H", 0.6667, 0.6667, 0.2661], ["H", 0.8333, 0.0, 0.2661], ["H", 0.6667, 0.1667, 0.2661], ["H", 0.8333, 0.5, 0.2661], ["H", 0.0, 0.8333, 0.2661], ["H", 0.0, 0.3333, 0.2661], ["O", 0.6622, 0.3275, 0.9616], ["O", 0.3064, 0.6509, 0.9056], ["O", 0.1567, 0.7952, 0.8265], ["Ca", 0.6735, 0.5709, 0.691], ["Zr", 0.1466, 0.977, 0.6845], ["Zr", 0.3131, 0.456, 0.6887], ["O", 0.8831, 0.5516, 0.8119], ["O", 0.7153, 0.002, 0.8472], ["Zr", 0.391, 0.9949, 0.8712], ["Ca", 0.6418, 0.54, 0.8775], ["Zr", 0.128, 0.6573, 0.6893], ["O", 0.5344, 0.3449, 0.7102], ["O", 0.3409, 0.6797, 0.964], ["O", 0.799, 0.035, 0.9017], ["O", 0.9166, 0.5256, 0.7108], ["O", 0.9892, 0.969, 0.7099], ["O", 0.3097, 0.9106, 0.9112], ["O", 0.0033, 0.4974, 0.6552], ["O", 0.4455, 0.1026, 0.7655], ["Zr", 0.6602, 0.1548, 0.7523], ["Zr", 0.9854, 0.6194, 0.855], ["O", 0.7887, 0.8669, 0.8057], ["O", 0.6641, 0.3213, 0.6566], ["Ca", 0.9448, 0.9133, 0.7575], ["Ca", 0.5376, 0.71, 0.932], ["Zr", 0.903, 0.3371, 0.6889], ["O", 0.4997, 0.9941, 0.6583], ["O", 0.0268, 0.9952, 0.8997], ["O", 0.2612, 0.0595, 0.8495], ["O", 0.8411, 0.1659, 0.9641], ["O", 0.3644, 0.8467, 0.7863], ["O", 0.7744, 0.7567, 0.9102], ["Zr", 0.8132, 0.8919, 0.8709], ["Zr", 0.9652, 0.1658, 0.9305], ["Zr", 0.3339, 0.3443, 0.9326], ["O", 0.1701, 0.3323, 0.656], ["O", 0.1118, 0.8102, 0.7129], ["O", 0.684, 0.0406, 0.7864], ["Zr", 0.511, 0.8263, 0.6927], ["Ca", 0.4812, 0.1296, 0.9357], ["O", 0.15, 0.8396, 0.9626], ["O", 0.8408, 0.6707, 0.9618], ["O", 0.3376, 0.1898, 0.963], ["O", 0.1632, 0.8246, 0.6559], ["O", 0.6692, 0.3441, 0.7675], ["Zr", 0.5136, 0.1685, 0.6869], ["O", 0.16, 0.9348, 0.7698], ["O", 0.0216, 0.684, 0.9066], ["O", 0.1426, 0.562, 0.8475], ["Zr", 0.8891, 0.5207, 0.7573], ["O", 0.0325, 0.5323, 0.9618], ["O", 0.5891, 0.494, 0.8258], ["O", 0.4932, 0.0617, 0.8268], ["O", 0.8628, 0.7308, 0.8519], ["Zr", 0.376, 0.4358, 0.805], ["O", 0.8939, 0.3221, 0.7577], ["Zr", 0.5386, 0.8868, 0.8192], ["O", 0.1283, 0.4674, 0.7064], ["O", 0.8014, 0.4382, 0.8718], ["O", 0.1987, 0.444, 0.7855], ["O", 0.9812, 0.9928, 0.9616], ["Zr", 0.3667, 0.6032, 0.8672], ["O", 0.488, 0.6334, 0.7042], ["O", 0.7113, 0.2337, 0.7086], ["Zr", 0.2068, 0.6453, 0.8036], ["O", 0.6721, 0.8521, 0.6574], ["O", 0.3303, 0.1439, 0.657], ["O", 0.5859, 0.1454, 0.8878], ["Zr", 0.97, 0.8298, 0.93], ["Zr", 0.2918, 0.0108, 0.8051], ["O", 0.3602, 0.2187, 0.9013], ["O", 0.7001, 0.9184, 0.715], ["O", 0.2633, 0.3221, 0.7268], ["O", 0.5057, 0.001, 0.7202], ["Zr", 0.8792, 0.1068, 0.8111], ["O", 0.1022, 0.6317, 0.7649], ["O", 0.918, 0.3086, 0.9093], ["O", 0.8221, 0.6679, 0.764], ["O", 0.4467, 0.5134, 0.903], ["O", 0.3157, 0.0781, 0.7137], ["O", 0.3234, 0.2273, 0.7953], ["O", 0.5954, 0.7274, 0.8646], ["O", 0.0044, 0.1403, 0.7739], ["Zr", 0.1886, 0.18, 0.871], ["O", 0.4786, 0.4827, 0.657], ["O", 0.1591, 0.3168, 0.9624], ["O", 0.4897, 0.5075, 0.9624], ["O", 0.4938, 0.4805, 0.7677], ["Ca", 0.8471, 0.4575, 0.93], ["O", 0.0073, 0.0036, 0.654], ["Zr", 0.0854, 0.3204, 0.7488], ["Zr", 0.4301, 0.2891, 0.7498], ["Zr", 0.7656, 0.6657, 0.8083], ["O", 0.9923, 0.0854, 0.8465], ["O", 0.95, 0.1978, 0.7102], ["Zr", 0.2091, 0.7153, 0.9337], ["O", 0.2961, 0.3859, 0.8499], ["O", 0.8417, 0.1694, 0.6559], ["O", 0.8561, 0.2645, 0.8315], ["O", 0.3231, 0.6593, 0.6587], ["O", 0.1538, 0.2838, 0.9061], ["O", 0.8408, 0.676, 0.6571], ["O", 0.4099, 0.6535, 0.8165], ["Ca", 0.6747, 0.3226, 0.8203], ["Zr", 0.7862, 0.2012, 0.8753], ["O", 0.3118, 0.7482, 0.7139], ["Zr", 0.2957, 0.8976, 0.742], ["Zr", 0.8586, 0.0132, 0.6856], ["O", 0.5053, 0.9781, 0.9639], ["O", 0.4113, 0.8266, 0.8574]]}, "definitions": "The barrier for holes is the channel's valence edge less the insulator's, and that for electrons is the insulator's conduction edge less the channel's. By our own rule, the glass's valence edge passes over one filled level for every 20 anions, which in oxides usually puts it 0.2 to 0.7 eV under the highest, and with nitrogen can put it further. Its conduction edge passes over up to as many empty levels that are spread over fewer than ten atoms.", "run_times": ["r²SCAN and HSE06 on the channel's crystal (8 atoms): 8 s on 16 vCPUs (Intel Xeon).", "melt, quench and vibrations of the glass with PET-MAD, 6 runs (98 atoms): 1,842 to 2,009 s each on 4 vCPUs (AMD EPYC).", "r²SCAN relaxation of the glass in the DFT code, 6 runs (98 atoms): 168 to 707 s each on 16 vCPUs (AMD EPYC, Intel Xeon).", "levels of the glass in the DFT code, once with HSE06 and twice with dielectric-dependent PBE0, 6 runs (98 atoms): 200 to 255 s each on 16 vCPUs (AMD EPYC).", "melt and quench of the insulator on the channel with PET-MAD, 10 runs (278 atoms): 494 to 1,716 s each on 16 vCPUs (AMD EPYC, Intel Xeon).", "r²SCAN relaxation of the stack in the DFT code, 10 runs (374 atoms): 199 to 509 s each on 16 vCPUs (Intel Xeon)."]}